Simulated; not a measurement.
{"formula": "EuMg2", "space_group": "P6_3/mmc", "property": "magnetic ground state among collinear orders", "method": {"name": "r²SCAN", "program": "dft", "known_error": "On compounds whose moments are Eu's in our tests, it told rightly whether a magnet has a net moment or is an antiferromagnet in 40 of 65, gave a net moment to 25 of the 51 antiferromagnets, and gave moments to all 6 that have no magnetic order. Its competing phases and elements may have used one too. Put on one zero, their energies agreed within 0.13 meV per atom in nine of ten, but about one magnetic run in fifty ended in another state."}, "notes": ["The moments are spins alone, and a site's is that within a sphere whose radius is about 0.4 of its atom's shortest bond.", "r²SCAN puts Eu's filled 4f levels too high, which narrows the gap of a compound of divalent Eu or closes it, and its volume can be 5% too small.", "r²SCAN can choose the wrong magnetic order in a metal."], "caution": "Some of these results are doubtful; see the notes after them.", "structure": {"cell": {"a": 6.296, "c": 10.198}, "sites": [["Eu", "4f", "1/3", "2/3", 0.0593], ["Mg", "2a", 0, 0, 0], ["Mg", "6h", 0.8331, 0.6662, 0.25]], "relaxed_in": "r²SCAN", "starting_structure": "a measured one from the Crystallography Open Database"}, "values": {"magnetic_order": "antiferromagnetic", "kind_of_order_is_decided_in_this_method": true, "net_moment_μB_per_formula_unit": 0.0, "site_moments_μB": {"Eu": [7.04, -7.04]}, "list_of_orders": [{"order": "the ground state's order (spins opposed in half of the Eu–Eu pairs at 3.85 Å and all at 6.36 Å)", "energy_meV_per_magnetic_atom": -9.8}, {"order": "spins opposed in 3/4 of the Eu–Eu pairs at 3.85 Å and none at 6.36 Å", "energy_meV_per_magnetic_atom": -2.5}, {"order": "parallel spins", "energy_meV_per_magnetic_atom": 0}, {"order": "spins opposed in 1/4 of the Eu–Eu pairs at 3.85 Å and none at 6.36 Å", "energy_meV_per_magnetic_atom": 1.6}, {"order": "spins opposed in all of the Eu–Eu pairs at 3.85 Å and all at 6.36 Å", "energy_meV_per_magnetic_atom": 25}]}, "ground_state": {"method": "r²SCAN", "program": "dft", "energy_above_hull_meV_per_atom": 0}, "notes_on_the_results": {"notes": ["By their coarse meshes of k-points, the list's energies can be several meV off.", "Spins are opposed in 1/3 of the Eu–Eu pairs at 3.83 Å and in all at 3.89 Å.", "This is the lowest state found from nine collinear starts. The list's distances and energies, per Eu, are from rougher runs with fewer k-points, on the structure relaxed from parallel spins. With the two compared states relaxed and with the full k-points, this state lies 7.4 meV per Eu below parallel spins. The list leaves out further states, from +5.4 up.", "In its magnetic order, a distortion strains the crystal by up to 0.2% and shifts atoms by up to 0.02 Å, which is averaged out in the structure that is given."]}}